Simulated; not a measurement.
{"formula": "LiSc(BH4)4", "space_group": "Ccc2", "property": "effective masses", "method": {"name": "r²SCAN without spin–orbit coupling or phonons, as the bare bands' conductivity masses, averaged over each edge's carriers at 300 K", "program": "The DFT code and BoltzTraP2 26.3.1"}, "notes": ["A carrier's mass is the harmonic mean over directions.", "The distance to the next band is the least at one k-point, among the states within 0.1 eV of the edge.", "Coordinates of k are in the reciprocal axes of the conventional cell.", "The remaining notes are on the crystal's structure and ground state.", "The gap in r²SCAN is typically 20 to 30% too narrow, by our tests."], "caution": "Some of these results are doubtful; see the notes after them.", "structure": {"cell": {"a": 7.929, "b": 8.878, "c": 11.776}, "sites": [["Li", "4a", 0, 0, -0.0188], ["Sc", "4b", 0, 0.5, 0.21], ["B", "8d", -0.0126, 0.2806, 0.3071], ["B", "8d", 0.2537, 0.4778, 0.0856], ["H", "8d", 0.0224, 0.1654, 0.8592], ["H", "8d", -0.051, 0.265, 0.2065], ["H", "8d", 0.1163, 0.4205, 0.0628], ["H", "8d", 0.1294, 0.3377, 0.3083], ["H", "8d", 0.108, 0.3803, 0.8438], ["H", "8d", 0.1424, 0.1211, 0.0768], ["H", "8d", 0.2253, 0.0861, 0.5239], ["H", "8d", 0.2581, 0.5217, 0.1849]], "relaxed_in": "r²SCAN", "starting_structure": "a calculated one from the Materials Project"}, "values": {"electron_mass_mₑ": 7.1, "electron_masses_by_direction_mₑ": {"along b": 4.0, "along a": 7.6, "along c": 24}, "electron_density_of_states_mass_mₑ": 13, "effective_density_of_conduction_states_at_300_K_per_cm3": 1.2e+21, "conduction_bottom_at": "near k = (0.17, 0.33, 0)", "distance_to_the_next_conduction_band_eV": 0.0, "hole_mass_mₑ": 3.6, "hole_masses_by_direction_mₑ": {"along b": 2.0, "along a": 3.6, "along c": 18}, "hole_density_of_states_mass_mₑ": 5.8, "effective_density_of_valence_states_at_300_K_per_cm3": 3.5e+20, "valence_top_at": "zone-boundary point k = (0.5, 0.5, 0)", "distance_to_the_next_valence_band_eV": 0.03}, "ground_state": {"method": "r²SCAN", "program": "dft", "energy_above_hull_meV_per_atom": 6, "magnetic_order": "none"}, "notes_on_the_results": {"notes": ["HSE06 puts the conduction bottom at Γ, so the electrons' masses may differ from these."], "on_the_method": {"known_error": "We have no test on bands as narrow as its electrons' and holes', whose masses depend strongly on the functional, and whose real carriers often hop as small polarons."}}, "run_times": {"this_property": ["r²SCAN single point with band energies, 5 runs (44 atoms, 32 k-points): from 6 s (bands at 32 k-points) to 48 s (bands at 196 k-points) on 16 vCPUs, summing to 1.9 min.", "r²SCAN single point with band energies (44 atoms, 32 k-points, bands at 1 k-point): 25 s on 4 vCPUs (Intel Xeon).", "BoltzTraP2, band interpolation and Boltzmann transport (44 atoms, 12 bands, 396 irreducible k-points): 6 s on 4 vCPUs (AMD EPYC).", "Together these used 33 vCPU-minutes."]}}